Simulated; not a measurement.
{"formula": "MgCuAs2", "space_group": "Fmmm", "property": "plasma frequency and Fermi velocity", "method": {"name": "r²SCAN", "program": "The DFT code and BoltzTraP2 26.3.1", "known_error": "In our tests on 28 metals, its plasma frequencies missed the measured ones by 13% in the median and were mostly too high, most of all in the magnets Fe and FeSn, at 1.7 and 2.6 times the measured."}, "notes": ["BoltzTraP2 interpolated the bands from 4450 irreducible k-points. The sums over the Fermi surface are at 300 K, without spin–orbit coupling. The plasma frequency is Drude's, unscreened. All electrons are taken to have one mean free path λ, which isn't calculated. Correlations that make electrons heavier are left out."], "structure": {"cell": {"a": 5.319, "b": 5.638, "c": 19.252}, "sites": [["Mg", "8i", 0, 0, 0.1336], ["Cu", "8f", 0.25, 0.25, 0.25], ["As", "8h", 0, 0.2149, 0], ["As", "8i", 0, 0, 0.3329]], "relaxed_in": "r²SCAN", "starting_structure": "a calculated one from the Alexandria database"}, "values": {"plasma_frequency_eV": 4.3, "rms_fermi_velocity_1e5_m_per_s": 5.82, "resistivity_times_mean_free_path_1e-16_ohm_m2": 18.3, "lowest_plasma_frequency_eV": 2.48, "highest_plasma_frequency_eV": 5.5, "resistivity_times_mean_free_path_along_best_axis_1e-16_ohm_m2": 13.4, "resistivity_times_mean_free_path_along_worst_axis_1e-16_ohm_m2": 43.0}, "ground_state": {"method": "r²SCAN", "program": "dft", "energy_above_hull_meV_per_atom": 130, "magnetic_order": "none"}, "notes_on_the_results": {"notes": ["The plasma frequency is 5.50 eV along a, 4.38 along b and 2.48 along c, with a root mean square of 4.30. On their own k-mesh, these sums have 0.38 states per eV and atom at the Fermi level.", "The resistivity times λ is 13.4 × 10⁻¹⁶ Ω m² along a, 15.2 along b and 43.0 along c, with a harmonic mean of 18.3."]}, "run_times": {"this_property": ["r²SCAN single point with band energies (8 atoms, 297 k-points, bands at 110 k-points): 41 s on 4 vCPUs (Intel Xeon).", "r²SCAN single point with band energies, 10 runs (8 atoms, 297 k-points): from 9 s (bands at 282 k-points) to 37 s (bands at 1,484 k-points) on 16 vCPUs, summing to 3.4 min.", "BoltzTraP2, band interpolation and Boltzmann transport, 4 runs (8 atoms, 4 bands): from 5 s (110 irreducible k-points) to 25 s (1,758 irreducible k-points) on 4 vCPUs (AMD EPYC), summing to 44 s.", "BoltzTraP2, band interpolation and Boltzmann transport (8 atoms, 4 bands, 4,450 irreducible k-points): 59 s on 32 vCPUs (AMD EPYC).", "Together these used 92 vCPU-minutes."]}}